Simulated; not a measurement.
{"series": "Fe through openings in monolayer 1T-TiS₂", "what_changes": "the opening", "about": "These values are gathered from the members' own records, and the series may have further members that aren't given here. A pair of members is compared in the methods that have both. The methods disagree on it if two put it in opposite orders, each by more than any stated margin, and it's otherwise too close to tell if one is within that margin. Signs are counted likewise. A percentage is null where the mean size is within the margin. Agreement between methods doesn't show that they're right.", "quantities": [{"quantity": "the barrier for one neutral atom to pass through, from where it lands on the upper face (0 where it falls into the opening; a low one can hide a deep trap, as it leaves out the energy to get away), in eV", "methods_and_checks": ["Plane-wave PAW DFT in our DFT code, on a neutral, free-standing sheet. r²SCAN+rVV10 (in TaS₂ and NbS₂, rev-vdW-DF2) relaxed the minima and paths, which the learned potential PET-MAD-S 1.6 proposed, and the other functionals are single points at its structures. The barriers are unchecked, as we found no measured one for a metal's passage through a known opening. Against related measurements, mostly on supported sheets or bulk crystals, r²SCAN+rVV10 missed two of our marks. Taking a top under the free atom's energy plus 0.3 eV as passable, it gave 4 of 5 reported outcomes (3 of them inferred with DFT's help), but not the only one that was blocked, Au at bilayer silica. For K on graphene it gave a binding 46% (0.46 eV) stronger, and a height just over 7% lower, than those on graphite, against marks of 25% and 7%. It met our marks on 6 bond lengths in graphene's holes (1.2% off on average; 4 are EXAFS fits of N-doped carbon powders) and on adatoms' sites and magnetism (5 of 6 right, but not Co's site). The search can miss a lower path or minimum. A second one, with other random starts and twice the effort, moved 5 of 58 random cases' barriers by over 0.1 eV: one down by 0.4 eV (53%), and four up by 8 to 14%. Another learned potential led DFT to a barrier over 0.1 eV lower in 2 of 27 (by 4 to 5%), and to such a deeper minimum in 1 of 28 (by 7% of its binding). Cells about twice as large moved 10 barriers by 0.05 eV on average (1.5% of their mean, but 45% of the smallest), and their binding energies by up to 7%, though the cases that depend most on the k-mesh weren't among them. In 4 cases VASP, on the same structures, differed by up to 0.02 eV in the barrier (at most 8%) and up to 0.13 eV in the binding energy (29% of that one)."], "members": [{"member": "no defect", "r²SCAN+rVV10": 1.94, "HSE06+rVV10": 1.77, "rev-vdW-DF2": 1.91, "RPBE": 1.84}, {"member": "one S vacancy in the upper face", "r²SCAN+rVV10": 1.28, "HSE06+rVV10": 1.06, "rev-vdW-DF2": 1.3, "RPBE": 1.2}]}, {"quantity": "the atom's binding energy in the deepest minimum that was found at the opening with the sheet's atoms in their places, from the free atom (positive where it binds), in eV", "methods_and_checks": ["Plane-wave PAW DFT in our DFT code, on a neutral, free-standing sheet. r²SCAN+rVV10 (in TaS₂ and NbS₂, rev-vdW-DF2) relaxed the minima and paths, which the learned potential PET-MAD-S 1.6 proposed, and the other functionals are single points at its structures. The barriers are unchecked, as we found no measured one for a metal's passage through a known opening. Against related measurements, mostly on supported sheets or bulk crystals, r²SCAN+rVV10 missed two of our marks. Taking a top under the free atom's energy plus 0.3 eV as passable, it gave 4 of 5 reported outcomes (3 of them inferred with DFT's help), but not the only one that was blocked, Au at bilayer silica. For K on graphene it gave a binding 46% (0.46 eV) stronger, and a height just over 7% lower, than those on graphite, against marks of 25% and 7%. It met our marks on 6 bond lengths in graphene's holes (1.2% off on average; 4 are EXAFS fits of N-doped carbon powders) and on adatoms' sites and magnetism (5 of 6 right, but not Co's site). The search can miss a lower path or minimum. A second one, with other random starts and twice the effort, moved 5 of 58 random cases' barriers by over 0.1 eV: one down by 0.4 eV (53%), and four up by 8 to 14%. Another learned potential led DFT to a barrier over 0.1 eV lower in 2 of 27 (by 4 to 5%), and to such a deeper minimum in 1 of 28 (by 7% of its binding). Cells about twice as large moved 10 barriers by 0.05 eV on average (1.5% of their mean, but 45% of the smallest), and their binding energies by up to 7%, though the cases that depend most on the k-mesh weren't among them. In 4 cases VASP, on the same structures, differed by up to 0.02 eV in the barrier (at most 8%) and up to 0.13 eV in the binding energy (29% of that one)."], "members": [{"member": "no defect", "r²SCAN+rVV10": 4.26, "HSE06+rVV10": 3.35, "rev-vdW-DF2": 4.45, "RPBE": 3.76}, {"member": "one S vacancy in the upper face", "r²SCAN+rVV10": 4.08, "HSE06+rVV10": 2.92, "rev-vdW-DF2": 4.36, "RPBE": 3.63}]}]}